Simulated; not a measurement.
{"formula": "LaCoGe3", "space_group": "I4mm", "property": "sound speeds, the Debye temperature, and rough estimates of the thermal conductivity", "method": {"name": "Christoffel's equation for sound, starting from the crystal as relaxed in rVV10", "program": "VASP 6.6.1", "run_in": "rVV10", "by_quantity": ["Debye temperature, longitudinal speed of sound, transverse speed of sound: rVV10, from the elastic constants"], "in_general": "The elastic constants, from strained cells in the ground state's own method, give the speeds and the Debye temperature. Cahill's model gives the conductivity of a glass, and Slack's formula a rough one for the crystal, with no scattering calculated and the anharmonicity guessed from Poisson's ratio. In our test on 51 measured crystals, with r²SCAN's elastic constants, Slack's was typically off by a factor of 2.6, either way. The ground state's own program gives the stresses. Our own scripts fit the elastic constants to them, and apply the published formulas."}, "values": {"longitudinal_sound_speed_of_a_polycrystal_in_km/s": 4.64, "shear_sound_speed_of_a_polycrystal_in_km/s": 2.62, "Debye_mean_of_the_sound_speeds_in_km/s": 2.91, "highest_sound_speed_in_any_direction_in_km/s": 4.77, "lowest_sound_speed_in_any_direction_in_km/s": 2.47, "acoustic_impedance_of_a_polycrystal_in_MRayl": 32.7, "Debye_temperature_from_the_elastic_constants_in_K": 322, "least_lattice_thermal_conductivity_at_300_K_by_Cahill's_model_in_W/(m_K)": 0.7, "lattice_thermal_conductivity_at_300_K_by_Slack's_formula_in_W/(m_K)": null}, "structure": {"cell": {"a": 4.417, "c": 10.019}, "sites": [["La", "2a", 0, 0, 0], ["Co", "2a", 0, 0, 0.3334], ["Ge", "2a", 0, 0, 0.5652], ["Ge", "4b", 0, 0.5, 0.2419]], "relaxed_in": "rVV10", "starting_structure": "a measured one from the Crystallography Open Database"}, "notes_on_the_results": {"notes": ["Sound, from the elastic constants by VASP's rVV10: in a polycrystal 4.64 km/s lengthwise and 2.62 in shear, from a bulk modulus of 87.1 GPa, a shear modulus of 48.5 GPa and a density of 7.06 g/cm³. Its acoustic impedance is 32.7 MRayl.", "The three waves' speeds in km/s are 4.77, 2.78 and 2.47 along a; 4.55, 2.47 and 2.47 along c. Over all directions they range from 2.47 to 4.77.", "Debye temperature: 322 K, from a mean speed of 2.91 km/s, which is over the single crystal's directions and weights the slowest waves most.", "Cahill's model gives 0.70 W/(m K) at 300 K for the conductivity that its lattice would have as a glass, which is roughly the least that it could have.", "In rVV10 it is a metal, whose electrons carry and scatter heat, so Slack's estimate is left out."]}, "run_times": {"this_calculation": ["The learned potential PET-OMat, finite-difference Hessian to precondition DFT's relaxation, 4 runs (5 atoms): 8 to 10 s each on 4 vCPUs (Intel Xeon), summing to 36 s.", "VASP, rVV10 relaxation in a fixed cell for the elastic constants, 4 runs (5 atoms, 15×15×15 k-mesh, 3 steps): 13 to 46 min each on 16 vCPUs (Intel Xeon), summing to 2.0 h.", "Together these used 32 vCPU-hours."]}}